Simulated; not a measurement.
{"formula": "CuNbF6", "space_group": "R-3", "property": "electric field gradients and quadrupole couplings", "method": {"name": "r²SCAN", "program": "dft", "known_error": "In our tests on 74 crystals, 83 quadrupole couplings of various elements lay typically 10% from the measured ones, and within 25% four times in five, though small ones can be far off."}, "notes": ["The gradients are for atoms at rest. Vzz is the tensor's principal value of largest size. A coupling is the size of eQVzz/h, for the isotope's tabulated quadrupole moment Q (Stone, IAEA, INDC(NDS)-0833, 2021).", "The remaining notes are on the crystal's structure and ground state.", "r²SCAN puts Cu's and Ag's filled d levels too high, so such a compound's gap is typically 1 to 2 eV too narrow, and can close."], "structure": {"cell": {"a": 5.155, "c": 14.287}, "sites": [["Cu", "3a", 0, 0, 0], ["Nb", "3b", 0, 0, 0.5], ["F", "18f", 0.0191, 0.3756, 0.245]], "relaxed_in": "r²SCAN", "starting_structure": "a calculated one, made by putting other elements into a structure from the Materials Project or the Crystallography Open Database and relaxing it with the learned potential PET-OMat"}, "values": {"sites": {"Cu": {"Vzz_1e21_V_per_m2": 0.032, "asymmetry": 0.0, "Vzz_axis": "along c", "isotope": "63Cu", "quadrupole_coupling_size_MHz": 0.169, "highest_NQR_line_MHz": 0.085}, "Nb": {"Vzz_1e21_V_per_m2": 0.21, "asymmetry": 0.0, "isotope": "93Nb", "quadrupole_coupling_size_MHz": 1.64, "highest_NQR_line_MHz": 0.273}, "F": {"Vzz_1e21_V_per_m2": 5.85, "asymmetry": 0.26}}}, "ground_state": {"method": "r²SCAN", "program": "dft", "energy_above_hull_meV_per_atom": 24, "magnetic_order": "none"}, "notes_on_the_results": {"notes": ["By Löwdin's projections, Cu's d orbitals hold 9.75 electrons, and dxy + dx²−y² − (dxz + dyz)/2 − dz² is +0.01, with z along the axis of Vzz. These counts move charge from anions to cations, so they compare only between sites with like neighbours, and to about 0.03 electron. A positive imbalance makes Vzz more positive, but uneven p orbitals, which aren't counted, often outweigh it."]}, "run_times": {"this_property": ["r²SCAN single point with electric field gradients (8 atoms, 7×7×7 k-mesh): 10 s on 4 vCPUs (AMD EPYC).", "r²SCAN single point (8 atoms, 7×7×7 k-mesh): 9 s on 4 vCPUs (AMD EPYC).", "Together these used 76 vCPU-seconds."]}}